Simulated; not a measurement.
{"formula": "Cs2NaSmCl6", "space_group": "Fm-3m", "property": "Bader charges", "method": {"name": "r²SCAN+rVV10, with Bader's analysis of the density", "program": "our DFT code", "known_error": "In our tests on ten compounds of lanthanides with 4f in the core, our DFT code's charge on the lanthanide was 0.03 to 0.08 e higher than VASP's, and no other element's differed by more."}, "notes": ["A Bader charge is not an oxidation state: in a salt it's usually smaller, and in an alloy it also counts how the atoms share the space.", "Our own script averages the atoms' charges, and gives any maximum of the density on a bond between two like atoms of a non-metal or metalloid to those atoms.", "The remaining notes are on the crystal's structure and ground state.", "Sm is calculated as trivalent, with its 4f electrons held in the core, so their moment and levels are left out. Its PAW file is pslibrary's, regenerated with an added f projector that was set by agreement with VASP.", "The gap in r²SCAN+rVV10 is usually too narrow, but the 4f levels that are left out, above all Pr's and Tb's, can really lie inside a wide gap, and make the real one narrower still."], "structure": {"cell": {"a": 10.742}, "sites": [["Cs", "8c", 0.25, 0.25, 0.25], ["Na", "4a", 0, 0, 0], ["Sm", "4b", 0.5, 0.5, 0.5], ["Cl", "24e", 0.2511, 0, 0]], "relaxed_in": "r²SCAN+rVV10", "starting_structure": "a calculated one from the Materials Project"}, "values": {"mean_charges_e": {"Cs": 0.89, "Na": 0.88, "Sm": 2.12, "Cl": -0.8}, "mean_basin_volumes_Å3": {"Cs": 39.4, "Na": 8.5, "Sm": 16.7, "Cl": 34.3}}, "ground_state": {"method": "r²SCAN+rVV10", "program": "our DFT code", "energy_above_hull_meV_per_atom": 0, "magnetic_order_without_4f_moments": "none"}, "run_times": {"this_property": ["Our DFT code, r²SCAN+rVV10 single point with Bader charges (10 atoms, 5×5×5 k-mesh): 13 s on 4 vCPUs (AMD EPYC)."]}}